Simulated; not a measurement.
{"formula": "NiIrPt", "space_group": "P4/nmm", "property": "Bader charges", "method": {"name": "r²SCAN, with Bader's analysis of the density", "program": "our DFT code", "known_error": "In our tests on over 100 crystals, our DFT code's and VASP's mean charges of an element differed by 0.01 e in the median, and by about 0.3 e at most, in perchlorates, where our DFT code's match a calculation with all the electrons."}, "notes": ["A Bader charge is not an oxidation state: in a salt it's usually smaller, and in an alloy it also counts how the atoms share the space.", "Our own script averages the atoms' charges, and gives any maximum of the density on a bond between two like atoms of a non-metal or metalloid to those atoms.", "Electrons between the atoms, as in an electride, count as an atom's unless the density has a maximum there.", "The values leave out spin–orbit coupling.", "The remaining notes are on the crystal's structure and ground state.", "r²SCAN can give a metal moments that are too large, or that the real one lacks, and can choose the wrong order."], "values": {"mean_charges_e": {"Ni": 0.38, "Ir": -0.15, "Pt": -0.23}, "mean_basin_volumes_Å3": {"Ni": 9.6, "Ir": 14.9, "Pt": 15.8}}, "structure": {"origin_choice": 2, "cell": {"a": 2.712, "c": 10.971}, "sites": [["Ni", "2c", 0.25, 0.25, 0.2434], ["Ir", "2c", 0.25, 0.25, 0.9138], ["Pt", "2c", 0.25, 0.25, 0.595]], "relaxed_in": "r²SCAN", "starting_structure": "a calculated one from the Alexandria database"}, "ground_state": {"method": "r²SCAN", "program": "our DFT code", "energy_above_hull_meV_per_atom": 59, "magnetic_order": "antiferromagnetic"}, "run_times": {"this_property": ["Our DFT code, r²SCAN single point with Bader charges (6 atoms, 1,014 k-points, spin-polarised): 1.7 min on 4 vCPUs (AMD EPYC)."]}}